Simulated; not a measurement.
{"formula": "SrLa4Zn5", "space_group": "P4/mmm", "property": "magnetic ground state among collinear orders", "method": {"name": "r²SCAN", "program": "dft", "known_error": "On metals with no moment on V to Ni or in an f shell in our tests, it told rightly whether a magnet has a net moment or is an antiferromagnet in 4 of 7, gave moments to 7 of 18 that have no magnetic order, and made weak magnets' moments several times too large. Its competing phases and elements may have used any of our builds. Put on one zero, their energies agreed within 0.13 meV per atom in nine of ten, but about one magnetic run in fifty ended in another state."}, "notes": ["The moments are spins alone, and a site's is that within a sphere whose radius is about 0.4 of its atom's shortest bond.", "A label such as La1 counts that element's sites, in the structure's order.", "The polarisation is averaged over about 0.1 eV, and is negative since it favours the spin of the negative moments."], "caution": "Some of these results are doubtful; see the notes after them.", "structure": {"cell": {"a": 3.779, "c": 18.898}, "sites": [["Sr", "1a", 0, 0, 0], ["La", "2g", 0, 0, 0.2047], ["La", "2g", 0, 0, 0.4004], ["Zn", "1d", 0.5, 0.5, 0.5], ["Zn", "2h", 0.5, 0.5, 0.1103], ["Zn", "2h", 0.5, 0.5, 0.303]], "relaxed_in": "r²SCAN", "starting_structure": "a calculated one, made by putting other elements into a structure from the Materials Project or the Crystallography Open Database and relaxing it with the learned potential PET-OMat"}, "values": {"magnetic_order": "ferrimagnetic", "kind_of_order_is_decided_in_this_method": false, "net_moment_μB_per_formula_unit": 0.04, "magnetisation_T": 0.002, "site_moments_μB": {"La1": 0.07, "La2": -0.06}, "spin_polarisation_at_fermi_level_percent": -1, "list_of_orders": [{"order": "weak moments", "energy_meV_per_magnetic_atom": 0}, {"order": "no moments", "energy_meV_per_magnetic_atom": 1.4}]}, "ground_state": {"method": "r²SCAN", "program": "dft", "energy_above_hull_meV_per_atom": 16}, "notes_on_the_results": {"notes": ["By their coarse meshes of k-points, the list's energies can be several meV off.", "The magnetic order is undecided, since the lowest states are too close to rank with confidence. The values are for one of them. Spins are opposed in all of the La1–La2 pairs at 3.70 Å and in none of the La2–La2 pairs at 3.78 Å. DFT often gives a metal weak moments that the real one lacks, so this one's may not be real.", "No state is clearly lower than this one, of those found from seven collinear starts. The list's distances and energies, per La, are from rougher runs with fewer k-points, on the structure relaxed from parallel spins. With the full k-points, and relaxed only where that promised a gain, the best other state whose large spins aren't parallel, which has no moments, lies 1.5 meV per La higher. One rougher run, whose opposed spins are slight within the atomic spheres, ended 0.7 meV per La below parallel spins, and isn't counted among the other states."]}}